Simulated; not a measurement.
{"formula": "Sr2GdRuO6", "space_group": "I4/m", "property": "orbital make-up of the electronic states", "method": {"name": "r²SCAN, with Löwdin's projections of the states", "program": "our DFT code", "known_error": "In our tests on 61 crystals, our DFT code and VASP agreed within 0.05 eV on a centre and 1 point on a share nine times in ten, but another choice of orbitals often changes a share by 10 to 60% of itself, and typically moves a centre by 0.1 eV, or by 0.3 for an early metal's d and 0.7 for a metal's p."}, "notes": ["Our DFT code projects the states on free atoms' orbitals, made orthogonal by Löwdin's method, and our own script averages over energy, so counts and shares are approximate.", "A shell's centre is the mean energy of the middle 80% of its filled states, over all its element's atoms, and its marks are the means around their 10% and 90% points. Its count includes its share of the bonds, so a formally empty shell has one too.", "What a shell has below the lowest energy that is counted, as in the 2s bands of N, O and F, is left out, so its count can be short.", "r²SCAN puts Gd's filled 4f states about 3 eV too high, and its empty ones too low.", "Energies are from the valence-band top, and states are counted down to −12 eV. A shell may have gaps between its marks, so its centre is a mean and needn't be a level. Weight in a distant band can pull a mark far out, and the centre too.", "The shares of the highest filled and the lowest empty state are means over any states that are degenerate with them. Those within 0.3 eV can differ, since a flatter band nearby can outweigh that state.", "The rest of the states lies in shells that aren't named, such as most elements' outer s, or in no orbital, as between the atoms. Most metals' empty p shells aren't projected on, so their neighbours' counts and shares take in part of that weight.", "The empty d shell of Sr is projected on for the shares, and not for the counts.", "The d shells of Sr and Gd are wide enough to take in part of the neighbours' states, so their weight in the filled states can be too high.", "These states are calculated without spin–orbit coupling, which would split Gd 4f.", "The remaining notes are on the crystal's structure and ground state.", "A real form can lie above another if it is made at high pressure or temperature. DFT can also misrank two forms, as r²SCAN puts rutile above anatase, and hcp Co above bcc.", "r²SCAN can choose the wrong magnetic order, or give one to a crystal that really has none."], "caution": "The crystal's structure or ground state is in some doubt; see the notes after the results.", "structure": {"cell": {"a": 5.773, "c": 8.365}, "sites": [["Sr", "4d", 0, 0.5, 0.25], ["Gd", "2a", 0, 0, 0], ["Ru", "2b", 0, 0, 0.5], ["O", "4e", 0, 0, 0.2665], ["O", "8h", 0.2095, 0.3278, 0]], "relaxed_in": "r²SCAN", "starting_structure": "a calculated one from the Materials Project"}, "values": {"filled_shells": {"Gd 5d": {"electrons_per_atom": 1.4, "centre_eV": -3.18, "lower_mark_eV": -5.4, "upper_mark_eV": -1.4}, "Gd 4f": {"electrons_per_atom": 7.1, "centre_eV": -2.4, "lower_mark_eV": -3.0, "upper_mark_eV": -1.5}, "Ru 4d": {"electrons_per_atom": 5.5, "centre_eV": -4.24, "lower_mark_eV": -5.7, "upper_mark_eV": -0.4}, "O 2p": {"electrons_per_atom": 5.0, "centre_eV": -2.62, "lower_mark_eV": -5.1, "upper_mark_eV": -1.0}}, "shares_within_0.3_eV_of_the_valence_band_top_percent": {"O 2p": 55, "Ru 4d": 38, "Sr 4d": 2, "Gd 4f": 1, "Gd 5d": 1, "the rest": 3}, "shares_within_0.3_eV_of_the_conduction_band_bottom_percent": {"Ru 4d": 66, "O 2p": 20, "Gd 5d": 9, "Sr 4d": 3, "the rest": 2}, "shares_of_the_highest_filled_state_percent": {"O 2p": 54, "Ru 4d": 40, "Sr 4d": 2, "Gd 5d": 1, "the rest": 3}, "shares_of_the_lowest_empty_state_percent": {"Ru 4d": 70, "O 2p": 14, "Gd 5d": 12, "Sr 4d": 3, "the rest": 1}}, "ground_state": {"method": "r²SCAN", "program": "our DFT code", "energy_above_hull_meV_per_atom": 12, "magnetic_order": "antiferromagnetic"}, "notes_on_the_results": {"notes": ["The remaining notes are on the crystal's structure and ground state.", "The crystal lies 12 meV per atom above another structure of this formula, one from the Materials Project in space group P2_1/c.", "Without a U, the gap in r²SCAN of a compound with moments on an open d shell can be several times too narrow.", "The ground state leaves out spin–orbit coupling, which is strong on Ru, and can change or remove the moments, and with them the order and any gap."]}, "run_times": {"this_property": ["Our DFT code, r²SCAN single point with density of states, 2 runs (20 atoms, 75 k-points, 700-point k-mesh for the density of states, spin-polarised): 52 to 71 s each on 16 vCPUs (AMD EPYC).", "Of these, the runs added for the analysis of the shells (methods run: r²SCAN) used 14 vCPU-minutes.", "Of these, the runs added for the analysis of the band edges (methods run: r²SCAN) used 19 vCPU-minutes.", "A calculation may also rest on runs that weren't added for it."]}}